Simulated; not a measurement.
{"series": "The Σ13 (431)[-111] symmetric tilt boundary in bcc crystals", "what_changes": "the crystal", "about": "These values are gathered from the members' own records, and the series may have further members that aren't given here. A pair of members is compared in the methods that have both. The methods disagree on it if two put it in opposite orders, each by more than any stated margin, and it's otherwise too close to tell if one is within that margin. Signs are counted likewise. A percentage is null where the mean size is within the margin. Agreement between methods doesn't show that they're right.", "quantities": [{"quantity": "the boundary's energy, in J/m²", "methods_and_checks": [{"for": ["Fe"], "about": "DFT at 0 K in the DFT code, on the lowest form that a search with potentials found, but for any that was set aside. The parted faces keep the boundary's repeat, with no larger reconstruction, and may keep part of the boundary. This sort missed its lab check, of clean boundaries in metals. The median of three of our higher-energy boundaries stood for a polycrystal. The energies were measured hot, and ours are at 0 K. Works of separation are unchecked."}, {"for": ["Mo", "Nb", "W"], "about": "DFT at 0 K in the DFT code, on the lowest form that a search with potentials found, but for any that was set aside. r²SCAN relaxed it, and PBEsol and RPBE are single points, scaled to their own bulk volumes. The parted faces keep the boundary's repeat, with no larger reconstruction, and may keep part of the boundary. This sort missed its lab check, of clean boundaries in metals. The median of three of our higher-energy boundaries stood for a polycrystal. The energies were measured hot, and ours are at 0 K. Works of separation are unchecked."}, {"for": ["V"], "about": "DFT at 0 K in the DFT code, on the lowest form that a search with potentials found, but for any that was set aside. The parted faces keep the boundary's repeat, with no larger reconstruction, and may keep part of the boundary. This sort missed its lab check, of clean boundaries in metals. The median of three of our higher-energy boundaries stood for a polycrystal. The energies were measured hot, and ours are at 0 K. Works of separation are unchecked."}], "members": [{"member": "Fe", "note": "r²SCAN gives bulk iron a moment of 2.65 μB, where our other three methods give 2.0 to 2.2, so it's the outlier in magnetism, though it's the main method here.", "r²SCAN": 1.3, "PBEsol": 1.576, "RPBE": 1.41}, {"member": "Mo", "r²SCAN": 1.931, "PBEsol": 1.898, "RPBE": 1.73}, {"member": "Nb", "note": "With all its atoms free, the cleaved cell's thin grains or its second boundary changed, and r²SCAN's work of separation was 3.75 J/m². So the half of it around that boundary was held, which can leave the work a few per cent high. The grains are distorted even in their middles (an atom's neighbours lie up to 0.13 Å from their places), so the two boundaries interact. ", "r²SCAN": 1.034, "PBEsol": 1.123, "RPBE": 1.014}, {"member": "V"}, {"member": "W", "r²SCAN": 2.544, "PBEsol": 2.451, "RPBE": 2.267}]}, {"quantity": "the work of separation, in J/m²", "methods_and_checks": [{"for": ["Fe"], "about": "DFT at 0 K in the DFT code, on the lowest form that a search with potentials found, but for any that was set aside. The parted faces keep the boundary's repeat, with no larger reconstruction, and may keep part of the boundary. This sort missed its lab check, of clean boundaries in metals. The median of three of our higher-energy boundaries stood for a polycrystal. The energies were measured hot, and ours are at 0 K. Works of separation are unchecked."}, {"for": ["Mo", "Nb", "W"], "about": "DFT at 0 K in the DFT code, on the lowest form that a search with potentials found, but for any that was set aside. r²SCAN relaxed it, and PBEsol and RPBE are single points, scaled to their own bulk volumes. The parted faces keep the boundary's repeat, with no larger reconstruction, and may keep part of the boundary. This sort missed its lab check, of clean boundaries in metals. The median of three of our higher-energy boundaries stood for a polycrystal. The energies were measured hot, and ours are at 0 K. Works of separation are unchecked."}, {"for": ["V"], "about": "DFT at 0 K in the DFT code, on the lowest form that a search with potentials found, but for any that was set aside. The parted faces keep the boundary's repeat, with no larger reconstruction, and may keep part of the boundary. This sort missed its lab check, of clean boundaries in metals. The median of three of our higher-energy boundaries stood for a polycrystal. The energies were measured hot, and ours are at 0 K. Works of separation are unchecked."}], "members": [{"member": "Fe", "note": "r²SCAN gives bulk iron a moment of 2.65 μB, where our other three methods give 2.0 to 2.2, so it's the outlier in magnetism, though it's the main method here.", "r²SCAN": 3.92, "PBEsol": 4.73, "RPBE": 3.28}, {"member": "Mo", "r²SCAN": 4.53, "PBEsol": 4.79, "RPBE": 3.9}, {"member": "Nb", "note": "With all its atoms free, the cleaved cell's thin grains or its second boundary changed, and r²SCAN's work of separation was 3.75 J/m². So the half of it around that boundary was held, which can leave the work a few per cent high. The grains are distorted even in their middles (an atom's neighbours lie up to 0.13 Å from their places), so the two boundaries interact. ", "r²SCAN": 3.75, "PBEsol": 3.9, "RPBE": 3.19}, {"member": "V"}, {"member": "W", "r²SCAN": 5.02, "PBEsol": 5.19, "RPBE": 4.35}]}, {"quantity": "the excess volume, in Å³/Å²", "methods_and_checks": [{"for": ["Fe"], "about": "DFT at 0 K in the DFT code, on the lowest form that a search with potentials found, but for any that was set aside. The parted faces keep the boundary's repeat, with no larger reconstruction, and may keep part of the boundary. This sort missed its lab check, of clean boundaries in metals. The median of three of our higher-energy boundaries stood for a polycrystal. The energies were measured hot, and ours are at 0 K. Works of separation are unchecked."}, {"for": ["Mo", "Nb", "W"], "about": "DFT at 0 K in the DFT code, on the lowest form that a search with potentials found, but for any that was set aside. r²SCAN relaxed it, and PBEsol and RPBE are single points, scaled to their own bulk volumes. The parted faces keep the boundary's repeat, with no larger reconstruction, and may keep part of the boundary. This sort missed its lab check, of clean boundaries in metals. The median of three of our higher-energy boundaries stood for a polycrystal. The energies were measured hot, and ours are at 0 K. Works of separation are unchecked."}, {"for": ["V"], "about": "DFT at 0 K in the DFT code, on the lowest form that a search with potentials found, but for any that was set aside. The parted faces keep the boundary's repeat, with no larger reconstruction, and may keep part of the boundary. This sort missed its lab check, of clean boundaries in metals. The median of three of our higher-energy boundaries stood for a polycrystal. The energies were measured hot, and ours are at 0 K. Works of separation are unchecked."}], "members": [{"member": "Fe", "note": "r²SCAN gives bulk iron a moment of 2.65 μB, where our other three methods give 2.0 to 2.2, so it's the outlier in magnetism, though it's the main method here.", "r²SCAN": 0.18}, {"member": "Mo", "r²SCAN": 0.25}, {"member": "Nb", "note": "With all its atoms free, the cleaved cell's thin grains or its second boundary changed, and r²SCAN's work of separation was 3.75 J/m². So the half of it around that boundary was held, which can leave the work a few per cent high. The grains are distorted even in their middles (an atom's neighbours lie up to 0.13 Å from their places), so the two boundaries interact. ", "r²SCAN": 0.09}, {"member": "V"}, {"member": "W", "r²SCAN": 0.31}]}]}